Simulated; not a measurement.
{"formula": "PbO", "space_group": "Pbcm", "property": "Raman spectrum", "method": {"name": "harmonic modes at Γ, from force constants by displacements in r²SCAN+rVV10, and Born charges and Raman tensors by perturbation theory in r²SCAN, with Placzek's formula for a powder's areas at 532 nm and 300 K, off resonance", "program": "The DFT code, with our own scripts for the modes, their symmetries and their areas", "known_error": "In our tests on 40 insulators, half of 110 measured Raman lines were met within 1.4%, and nine in ten within 7%; the line of largest area was the one that is measured strongest in 8 of 10 crystals (whose spectra we took from memory), and no efficiency was set against a measured one."}, "notes": ["Strongest means of largest area. Widths aren't calculated, and a narrow line may stand taller.", "Only a few kinds of bond are examined in naming a mode's motion, so it may also stretch others.", "The vibrations are calculated without spin–orbit coupling, which can shift them with such heavy atoms.", "The remaining notes are on the crystal's structure and ground state.", "The gap in r²SCAN+rVV10 is typically 20 to 30% too narrow, by our tests.", "With spin–orbit coupling a gap in r²SCAN+rVV10 is usually too narrow, so it needn't be nearer the real one than the gap without."], "caution": "Some of these results are doubtful; see the notes after them.", "values": {"lines_allowed_by_symmetry": 12, "strongest_line_cm-1": 147, "strongest_line_percent_of_area": 59, "strongest_line_efficiency_1e-9_per_cm_per_sr": 2200, "total_efficiency_1e-9_per_cm_per_sr": 3700, "lines": [{"frequency_cm-1": 57, "symmetry": "B2g", "area_percent_of_strongest": "<1", "kinetic_energy_and_motion": "Pb 100%"}, {"frequency_cm-1": 72, "symmetry": "B1g", "area_percent_of_strongest": 6, "kinetic_energy_and_motion": "Pb 96%"}, {"frequency_cm-1": 89, "symmetry": "B3g", "area_percent_of_strongest": 1, "kinetic_energy_and_motion": "Pb 100%"}, {"frequency_cm-1": 90, "symmetry": "Ag", "area_percent_of_strongest": 13, "kinetic_energy_and_motion": "Pb 98%"}, {"frequency_cm-1": 104, "symmetry": "B1g", "area_percent_of_strongest": "<1", "kinetic_energy_and_motion": "Pb 97%"}, {"frequency_cm-1": 147, "symmetry": "Ag", "area_percent_of_strongest": 100, "kinetic_energy_and_motion": "Pb 99%"}, {"frequency_cm-1": 233, "symmetry": "B2g", "area_percent_of_strongest": 5, "kinetic_energy_and_motion": "O 100%; stretches Pb–O"}, {"frequency_cm-1": 300, "symmetry": "Ag", "area_percent_of_strongest": 39, "kinetic_energy_and_motion": "O 99%"}, {"frequency_cm-1": 329, "symmetry": "B1g", "area_percent_of_strongest": "<1", "kinetic_energy_and_motion": "O 96%"}, {"frequency_cm-1": 363, "symmetry": "B3g", "area_percent_of_strongest": "<1", "kinetic_energy_and_motion": "O 100%; stretches Pb–O"}, {"frequency_cm-1": 401, "symmetry": "Ag", "area_percent_of_strongest": 3, "kinetic_energy_and_motion": "O 98%; stretches Pb–O"}, {"frequency_cm-1": 432, "symmetry": "B1g", "area_percent_of_strongest": 2, "kinetic_energy_and_motion": "O 97%; stretches Pb–O"}], "optical_modes_by_where_symmetry_allows_them": {"Raman": "4Ag + 4B1g + 2B2g + 2B3g", "infrared": "B1u + 3B2u + 3B3u", "neither Raman nor infrared": "2Au"}, "mean_electronic_permittivity": 6.21}, "structure": {"cell": {"a": 5.93, "b": 5.509, "c": 4.706}, "sites": [["Pb", "4d", 0.2298, 0.0109, 0.25], ["O", "4d", 0.1329, 0.407, 0.25]], "relaxed_in": "r²SCAN+rVV10", "starting_structure": "a measured one from the Crystallography Open Database"}, "ground_state": {"method": "r²SCAN+rVV10", "program": "dft", "energy_above_hull_meV_per_atom": 0, "magnetic_order": "none"}, "notes_on_the_results": {"notes": ["This crystal's measured lines, matched by symmetry and order, are as quoted by Canepa et al. (arXiv:1204.2842; at 295 K).", "In the vibration at 147 cm⁻¹, with the largest move of an atom taken as 0.1 Å, the first-order changes of length include +0.03 to +0.07 Å for Pb–O (2.23 to 2.46 Å long, and changing most at 2.23).", "With a least direct gap of only 2.70 eV in r²SCAN+rVV10, the Raman strengths are rough, and in our test a gap of 1.2 eV gave ZnO the wrong strongest line. They grow fast as a gap narrows, so any error in the gap shows in them, and a laser of 2.33 eV that is near the real gap, or above it, gives other strengths, by resonance.", "In its harmonic spectrum, by frozen waves, a mode at Γ or on the zone's boundary is too soft, beside the calculation's noise, to be sure of its frequency or that it's real."]}, "run_times": {"this_property": ["r²SCAN+rVV10 finite-difference Γ-point phonons with their ground state (8 atoms, 96 k-points): 16 s on 16 vCPUs (AMD EPYC).", "r²SCAN DFPT permittivity and Born charges with their ground state (8 atoms, 96 k-points, further k-points of its own for the field's response): 9 s on 16 vCPUs (AMD EPYC).", "r²SCAN DFPT Raman tensors and χ⁽²⁾ with their ground state (8 atoms, 80 k-points, 150-point k-mesh for the density and further k-points of its own for the field's response): 1.9 min on 16 vCPUs (AMD EPYC).", "Together these used 37 vCPU-minutes."]}}